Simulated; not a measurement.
{"formula": "ReB2", "space_group": "P6_3/mmc", "property": "sound speeds, the Debye temperature, and rough estimates of the thermal conductivity", "method": {"name": "Christoffel's equation for sound, starting from the crystal as relaxed in PBE+D3", "program": "dft", "run_in": "PBE+D3", "by_quantity": ["Debye temperature, longitudinal speed of sound, transverse speed of sound: PBE+D3, from the elastic constants"], "in_general": "The elastic constants, from strained cells in the ground state's own method, give the speeds and the Debye temperature. Cahill's model gives the conductivity of a glass, and Slack's formula a rough one for the crystal, with no scattering calculated and the anharmonicity guessed from Poisson's ratio. In our test on 51 measured crystals, with r²SCAN's elastic constants, Slack's was typically off by a factor of 2.6, either way. The ground state's own program gives the stresses. Our own scripts fit the elastic constants to them, and apply the published formulas."}, "values": {"longitudinal_sound_speed_of_a_polycrystal_in_km/s": 7.59, "shear_sound_speed_of_a_polycrystal_in_km/s": 4.74, "Debye_mean_of_the_sound_speeds_in_km/s": 5.18, "highest_sound_speed_in_any_direction_in_km/s": 9.11, "lowest_sound_speed_in_any_direction_in_km/s": 4.42, "acoustic_impedance_of_a_polycrystal_in_MRayl": 97.2, "Debye_temperature_from_the_elastic_constants_in_K": 743, "least_lattice_thermal_conductivity_at_300_K_by_Cahill's_model_in_W/(m_K)": 1.61, "lattice_thermal_conductivity_at_300_K_by_Slack's_formula_in_W/(m_K)": null}, "structure": {"cell": {"a": 2.888, "c": 7.459}, "sites": [["Re", "2c", "1/3", "2/3", 0.25], ["B", "4f", "1/3", "2/3", 0.5477]], "relaxed_in": "PBE+D3", "starting_structure": "a measured one from the Crystallography Open Database"}, "notes_on_the_results": {"notes": ["Sound, from the elastic constants by the DFT code's PBE+D3: in a polycrystal 7.59 km/s lengthwise and 4.74 in shear, from a bulk modulus of 355 GPa, a shear modulus of 287 GPa and a density of 12.81 g/cm³. Its acoustic impedance is 97.2 MRayl.", "The three waves' speeds in km/s are 7.22, 4.65 and 4.42 along a; 9.11, 4.65 and 4.65 along c. Over all directions they range from 4.42 to 9.11.", "Debye temperature: 743 K, from a mean speed of 5.18 km/s, which is over the single crystal's directions and weights the slowest waves most.", "Cahill's model gives 1.61 W/(m K) at 300 K for the conductivity that its lattice would have as a glass, which is roughly the least that it could have.", "In PBE+D3 it is a metal, whose electrons carry and scatter heat, so Slack's estimate is left out."]}, "run_times": {"this_calculation": ["PBE+D3 relaxation in a fixed cell for the elastic constants, 4 runs (6 atoms, 4,761 k-points): from 3 s (3 steps) to 26 s (4 steps) on 16 vCPUs, summing to 58 s."]}}